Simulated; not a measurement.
{"material": "Pm-3m ErMg(100) on Pm-3n W(100)", "family": "joints between two conductors", "design": {"substrate": "W Pm-3n", "film": "ErMg", "fit": 1}, "method": "One abrupt interface between two stoichiometric slabs in vacuum, at 0 K, with the film strained to the substrate. Indices are on the axes of each space group's standard setting. Each crystal was relaxed beforehand in r²SCAN+rVV10 in VASP. The learned potential PET-MAD ranked its faces and endings, and with D3 chose the arrangement, and but for magnetic metals and some other magnets set the film's thinning and inner displacements and each slab's far face, which DFT holds as they are. r²SCAN+rVV10 in our DFT code (PAW, 480 eV, dipole correction) relaxed up to 6 Å on each side of the interface, and the same atoms of each slab alone, for up to three pairs of endings. The values are those of the pair with the highest work of separation less the cost of its two cuts, which is the potential's less what the bare slabs gain in DFT.", "check_against_measurements": {"summary": "The works were compared with published values for 30 pairs. The 6 pairs of solid elements, whose values rest on estimated surface energies, were 0.27 J/m² off (root mean square), but the 24 of a metal on a carbide, nitride or boride, mostly measured as liquid drops and then raised by 28% (the median by which the solid metals' calculated surface energies exceed their liquids' measured surface tensions), were 1.3 J/m² too high on average, and their differences hardly beat predicting none (1.15 against 1.26 J/m²). The work functions of 41 faces, nearly all of elements, were 0.31 eV off, and 0.11 eV too low on average. Works between other compounds, and the distance, are unchecked. About a fifth of the library was added after this comparison: most of its magnets, ordered alloys and semimetals, every crystal of over 24 atoms, and those with Pr, Nd or a noble gas.", "properties": {"work of separation": {"bar": "missed, with an error in a change of 1.18 J/m², against a bar of 0.45 and 1.44 for predicting no change", "least_change_taken_as_resolved": "1.45 J/m²"}, "contact potential": {"bar": "missed, with an error in a change of 0.41 eV, against a bar of 0.30 and 0.82 for predicting no change", "least_change_taken_as_resolved": "0.45 eV"}}}, "known_limit": "Where our DFT code holds a lanthanide's 4f shell in the core, it uses pslibrary's PAW files with an added f projector. That projector was set by agreement with VASP, so a repeat in VASP isn't wholly independent.", "warnings": ["The 4f electrons of Er are held in the core, as for a trivalent atom, by pslibrary's PAW files with an added f projector that was set by agreement with VASP.", "Nothing tests how far the two crystals would react in time, or whether this interface could be grown. Other faces, endings or oxygen contents can give very different values."], "caution": "Some of these results are doubtful; see the notes after them.", "substrate": {"formula": "W", "space_group": "Pm-3n", "lattice_lengths_A": [5.037, 5.037, 5.037], "face": "(100)", "cells_in_the_ending": 1, "outer_planes_before_relaxing": "W₃, W at 1.3 Å, W₃ at 2.5 Å", "bare_work_function_eV": 5.13}, "film": {"formula": "ErMg", "space_group": "Pm-3m", "lattice_lengths_A": [3.749, 3.749, 3.749], "face": "(100)", "cells_in_the_ending": 1, "outer_planes_before_relaxing": "Er, Mg at 1.9 Å", "on_the_relaxed_bare_face": "each element's outermost atom lies at a depth of 0.0 Å for Er and 1.8 Å for Mg", "note": "The lattice lengths are the unstrained crystal's, and the bare levels the strained film's.", "bare_work_function_eV": 3.09}, "fit": "9 cells of ErMg(100) on 5 of W(100), with [001] along [012], in 126.9 Å² and 172 atoms; the film is strained by +0.2% and +0.2% in the plane and −0.1% along its normal", "values": {"work_of_separation_J_per_m2": 3.76, "shortest_distance_across_A": 2.83, "contact_potential_eV": -2.03}, "standard_errors": {}, "definitions": {"work_of_separation_J_per_m2": "The energy to part the interface into two relaxed slabs, with the film still strained.", "shortest_distance_across_A": "The shortest distance between an atom of the substrate and one of the film.", "contact_potential_eV": "The film's work function less the substrate's, on the bare faces that join."}, "search": ["the learned potential PET-MAD, with D3's dispersion, relaxed 32 placings of 4 pairs of endings, and has a work of separation of 3.74 J/m² for this one", "W ends, before relaxing and in one cell of its face, in W₃, W at 1.3 Å, W₃ at 2.5 Å", "ErMg ends, before relaxing and in one cell of its face, in Er, Mg at 1.9 Å", "the potential has no spin, and was given Y in place of Er"], "other_endings": ["in the same DFT with W ending in W, W₃ at 1.3 Å, W at 2.5 Å, which ranks 0.32 J/m² behind: contact potential −1.31 eV and work of separation 3.41 J/m², with a bare work function of 4.40 eV for W and Er–W nearest across (its joined cell's furthest atom, of W, moved 1.55 Å; less sure, for a rearranged joined cell)", "in the same DFT with ErMg ending in Mg, Er at 1.9 Å, which ranks 0.91 J/m² behind: contact potential −1.56 eV and work of separation 2.87 J/m², with a bare work function of 3.57 eV for ErMg and Mg–W nearest across (its joined cell's furthest atom, of Mg, moved 1.94 Å; less sure, for a rearranged joined cell)"], "bonding": "shortest distance across 2.83 Å (Er–W, the film's atom first); contacts within 1.17 times their covalent radii and 0.7 Å of both atoms' shortest: Er–W 33.9 per nm² at 2.83–3.58 Å", "structure": {"cell_A": [[5.037, 10.074, 0.0], [-10.074, 5.037, 0.0], [0.0, 0.0, 40.32]], "symbols": "W W W W W W W W W W W W W W W W W W W W W W W W W W W W W W W W W W W W W W W W W W W W W W W W W W W W W W W W W W W W W W W W W W W W W W W W W W W W W W W W W W W W W W W W W W W W W W W W W W W W Mg Er Mg Er Mg Er Mg Er Mg Er Mg Er Mg Er Mg Er Mg Er Mg Er Mg Er Mg Er Mg Er Mg Er Mg Er Mg Er Mg Er Mg Er Mg Er Mg Er Mg Er Mg Er Mg Er Mg Er Mg Er Mg Er Mg Er Mg Er Mg Er Mg Er Mg Er Mg Er Mg Er Mg Er Mg Er Mg Er", "substrate_atoms": 100, "positions_from_the_learned_potential_A": [[-5.04, 7.55, 6.55], [-5.04, 5.04, 7.52], [-2.52, 6.29, 7.76], [-2.52, 8.82, 7.76], [-5.04, 7.55, 8.93], [-2.52, 7.56, 10.2], [-3.78, 5.04, 10.18], [-1.25, 5.04, 10.18], [-5.04, 7.55, 11.47], [-5.04, 5.04, 12.71], [-2.52, 6.3, 12.71], [-2.52, 8.81, 12.71], [-5.03, 7.56, 14.0], [-2.51, 7.55, 15.2], [-3.78, 5.04, 15.18], [-1.24, 5.05, 15.2], [-5.02, 7.54, 16.58], [-4.99, 4.95, 17.74], [-2.48, 6.27, 17.63], [-2.55, 8.78, 17.57], [-5.04, 12.59, 6.55], [-5.04, 10.07, 7.52], [-2.52, 11.32, 7.76], [-7.55, 3.79, 7.76], [-5.04, 12.59, 8.93], [-2.52, 12.59, 10.2], [-3.78, 10.07, 10.18], [-1.25, 10.07, 10.18], [-5.04, 12.59, 11.47], [-5.04, 10.07, 12.71], [-2.52, 11.33, 12.71], [-2.52, 13.85, 12.71], [-5.04, 12.59, 14.0], [-2.53, 12.59, 15.18], [-3.79, 10.08, 15.2], [-1.25, 10.07, 15.21], [-5.06, 12.61, 16.58], [-5.04, 10.08, 17.83], [-2.59, 11.36, 17.58], [-7.6, 3.81, 17.57], [-0.01, 2.52, 6.55], [-10.07, 5.04, 7.52], [-7.55, 6.29, 7.76], [-7.55, 8.82, 7.76], [-0.0, 2.52, 8.93], [-7.56, 7.56, 10.2], [-8.82, 5.04, 10.18], [-6.28, 5.04, 10.18], [0.0, 2.52, 11.47], [0.0, 0.0, 12.71], [-7.56, 6.3, 12.71], [-7.56, 8.81, 12.71], [0.0, 2.52, 14.01], [-7.55, 7.56, 15.18], [-8.82, 5.04, 15.18], [-6.29, 5.03, 15.18], [0.02, 2.55, 16.62], [-0.05, 0.09, 17.75], [-7.51, 6.27, 17.57], [-7.49, 8.79, 17.58], [-0.01, 7.55, 6.55], [0.0, 5.04, 7.52], [2.52, 6.29, 7.76], [2.52, 8.82, 7.76], [-0.0, 7.55, 8.93], [2.52, 7.56, 10.2], [1.25, 5.04, 10.18], [-6.28, 10.07, 10.18], [0.0, 7.55, 11.47], [-0.0, 5.04, 12.71], [2.52, 6.3, 12.71], [2.52, 8.81, 12.71], [0.0, 7.55, 14.02], [2.51, 7.57, 15.21], [1.25, 5.04, 15.21], [-6.28, 10.07, 15.2], [-0.0, 7.55, 16.63], [0.07, 5.01, 17.89], [2.54, 6.33, 17.57], [2.48, 8.84, 17.63], [-0.01, 12.59, 6.55], [0.0, 10.07, 7.52], [2.52, 11.32, 7.76], [-2.52, 3.79, 7.76], [-0.0, 12.59, 8.93], [-2.52, 2.52, 10.2], [1.25, 10.07, 10.18], [3.79, 10.07, 10.18], [0.0, 12.59, 11.47], [-0.0, 10.07, 12.71], [2.52, 11.33, 12.71], [-2.52, 3.78, 12.71], [-0.0, 12.59, 14.01], [-2.52, 2.52, 15.18], [1.24, 10.06, 15.2], [3.78, 10.07, 15.18], [-0.03, 12.56, 16.62], [-0.08, 10.1, 17.89], [2.47, 11.35, 17.53], [-2.48, 3.76, 17.53], [-4.2, 11.75, 33.77], [-6.72, 10.91, 31.79], [-4.2, 11.75, 29.85], [-6.72, 10.91, 27.95], [-4.2, 11.75, 26.08], [-6.82, 10.85, 24.24], [-4.42, 11.69, 22.45], [-7.06, 10.29, 20.28], [-7.56, 5.03, 33.77], [-5.04, 14.27, 31.79], [-7.56, 5.03, 29.85], [-5.04, 14.27, 27.95], [-7.56, 5.03, 26.08], [-5.02, 14.33, 24.06], [-7.55, 5.03, 21.54], [-4.97, 12.92, 19.55], [-5.88, 8.39, 33.77], [-8.4, 7.55, 31.79], [-5.88, 8.39, 29.85], [-8.4, 7.55, 27.95], [-5.88, 8.39, 26.08], [-8.36, 7.54, 24.04], [-5.67, 8.45, 22.45], [0.54, 2.44, 19.65], [-0.84, 10.07, 33.77], [-3.36, 9.23, 31.79], [-0.84, 10.07, 29.85], [-3.36, 9.23, 27.95], [-0.85, 10.07, 26.08], [-3.27, 9.29, 24.24], [-0.49, 10.08, 22.14], [-3.02, 9.86, 20.28], [-4.2, 3.35, 33.77], [-1.69, 12.59, 31.79], [-4.2, 3.36, 29.85], [-1.69, 12.59, 27.95], [-4.2, 3.36, 26.08], [-1.73, 12.6, 24.04], [-4.1, 3.14, 22.44], [-0.53, 12.67, 19.65], [-2.52, 6.71, 33.77], [-5.04, 5.87, 31.79], [-2.52, 6.71, 29.85], [-5.04, 5.87, 27.95], [-2.53, 6.71, 26.08], [-5.07, 5.81, 24.06], [-2.55, 6.99, 22.24], [-5.1, 7.22, 19.55], [2.51, 8.39, 33.77], [-0.01, 7.55, 31.79], [2.51, 8.39, 29.85], [-0.01, 7.55, 27.95], [2.51, 8.39, 26.08], [-0.01, 7.55, 24.18], [2.54, 8.11, 22.24], [-0.0, 7.55, 19.65], [-0.84, 1.67, 33.77], [1.67, 10.91, 31.79], [-0.84, 1.68, 29.85], [1.67, 10.91, 27.95], [-0.85, 1.68, 26.08], [1.72, 10.82, 24.26], [-0.95, 1.89, 22.44], [2.27, 10.54, 20.26], [0.83, 5.03, 33.77], [-1.69, 4.19, 31.79], [0.83, 5.03, 29.85], [-1.69, 4.2, 27.95], [0.83, 5.03, 26.08], [-1.73, 4.28, 24.26], [0.48, 5.03, 22.14], [-2.28, 4.56, 20.26]], "relaxed_positions_A": [[-5.04, 7.55, 6.55], [-5.04, 5.04, 7.52], [-2.52, 6.29, 7.76], [-2.52, 8.82, 7.76], [-5.04, 7.55, 8.93], [-2.52, 7.56, 10.2], [-3.78, 5.04, 10.18], [-1.25, 5.04, 10.18], [-5.04, 7.55, 11.47], [-5.04, 5.04, 12.71], [-2.52, 6.3, 12.71], [-2.52, 8.81, 12.71], [-5.03, 7.55, 14.03], [-2.51, 7.55, 15.21], [-3.79, 5.04, 15.2], [-1.25, 5.05, 15.21], [-5.02, 7.54, 16.59], [-4.99, 4.96, 17.73], [-2.48, 6.28, 17.64], [-2.54, 8.79, 17.57], [-5.04, 12.59, 6.55], [-5.04, 10.07, 7.52], [-2.52, 11.32, 7.76], [-7.55, 3.79, 7.76], [-5.04, 12.59, 8.93], [-2.52, 12.59, 10.2], [-3.78, 10.07, 10.18], [-1.25, 10.07, 10.18], [-5.04, 12.59, 11.47], [-5.04, 10.07, 12.71], [-2.52, 11.33, 12.71], [-2.52, 13.85, 12.71], [-5.04, 12.6, 14.03], [-2.53, 12.58, 15.19], [-3.79, 10.07, 15.21], [-1.25, 10.07, 15.22], [-5.05, 12.61, 16.59], [-5.04, 10.07, 17.84], [-2.57, 11.36, 17.59], [-7.59, 3.8, 17.57], [-0.01, 2.52, 6.55], [-10.07, 5.04, 7.52], [-7.55, 6.29, 7.76], [-7.55, 8.82, 7.76], [-0.0, 2.52, 8.93], [-7.56, 7.56, 10.2], [-8.82, 5.04, 10.18], [-6.28, 5.04, 10.18], [0.0, 2.52, 11.47], [0.0, 0.0, 12.71], [-7.56, 6.3, 12.71], [-7.56, 8.81, 12.71], [0.0, 2.52, 14.05], [-7.55, 7.56, 15.19], [-8.82, 5.04, 15.19], [-6.3, 5.03, 15.19], [0.02, 2.55, 16.64], [-0.05, 0.07, 17.73], [-7.53, 6.27, 17.57], [-7.5, 8.79, 17.59], [-0.01, 7.55, 6.55], [0.0, 5.04, 7.52], [2.52, 6.29, 7.76], [2.52, 8.82, 7.76], [-0.0, 7.55, 8.93], [2.52, 7.56, 10.2], [1.25, 5.04, 10.18], [-6.28, 10.07, 10.18], [0.0, 7.55, 11.47], [0.0, 5.04, 12.71], [2.52, 6.3, 12.71], [2.52, 8.81, 12.71], [0.0, 7.56, 14.05], [2.51, 7.56, 15.21], [1.25, 5.04, 15.22], [-6.29, 10.07, 15.21], [-0.0, 7.56, 16.66], [0.05, 5.03, 17.86], [2.54, 6.32, 17.57], [2.48, 8.83, 17.64], [-0.01, 12.59, 6.55], [0.0, 10.07, 7.52], [2.52, 11.32, 7.76], [-2.52, 3.79, 7.76], [-0.0, 12.59, 8.93], [-2.52, 2.52, 10.2], [1.25, 10.07, 10.18], [3.79, 10.07, 10.18], [0.0, 12.59, 11.47], [0.0, 10.07, 12.71], [2.52, 11.33, 12.71], [-2.52, 3.78, 12.71], [-0.0, 12.59, 14.04], [-2.52, 2.52, 15.19], [1.25, 10.06, 15.21], [3.79, 10.07, 15.2], [-0.02, 12.56, 16.64], [-0.05, 10.08, 17.86], [2.5, 11.34, 17.54], [-2.5, 3.77, 17.54], [-4.2, 11.75, 33.59], [-6.72, 10.91, 31.61], [-4.2, 11.75, 29.67], [-6.72, 10.91, 27.77], [-4.2, 11.75, 25.9], [-6.81, 10.86, 24.16], [-4.42, 11.68, 22.39], [-7.05, 10.28, 20.24], [-7.56, 5.03, 33.59], [-5.04, 14.27, 31.61], [-7.56, 5.03, 29.67], [-5.04, 14.27, 27.77], [-7.56, 5.04, 25.9], [-5.02, 14.32, 24.01], [-7.56, 5.04, 21.57], [-4.97, 12.9, 19.53], [-5.88, 8.39, 33.59], [-8.4, 7.55, 31.61], [-5.88, 8.39, 29.67], [-8.4, 7.55, 27.77], [-5.88, 8.39, 25.9], [-8.35, 7.54, 23.99], [-5.66, 8.46, 22.39], [0.47, 2.48, 19.61], [-0.84, 10.07, 33.59], [-3.36, 9.23, 31.61], [-0.84, 10.07, 29.67], [-3.36, 9.23, 27.77], [-0.84, 10.07, 25.9], [-3.27, 9.29, 24.16], [-0.52, 10.1, 22.1], [-3.02, 9.87, 20.24], [-4.2, 3.35, 33.59], [-1.68, 12.59, 31.61], [-4.2, 3.36, 29.67], [-1.68, 12.59, 27.77], [-4.2, 3.36, 25.9], [-1.74, 12.6, 23.99], [-4.13, 3.18, 22.39], [-0.47, 12.63, 19.6], [-2.52, 6.71, 33.59], [-5.04, 5.87, 31.61], [-2.52, 6.71, 29.67], [-5.04, 5.87, 27.77], [-2.52, 6.71, 25.9], [-5.06, 5.82, 24.01], [-2.57, 6.99, 22.18], [-5.1, 7.25, 19.53], [2.52, 8.39, 33.59], [-0.0, 7.55, 31.61], [2.52, 8.39, 29.67], [-0.0, 7.55, 27.77], [2.51, 8.39, 25.9], [-0.0, 7.55, 24.05], [2.56, 8.12, 22.18], [-0.0, 7.55, 19.68], [-0.84, 1.68, 33.59], [1.68, 10.91, 31.61], [-0.84, 1.68, 29.67], [1.68, 10.91, 27.77], [-0.84, 1.68, 25.9], [1.71, 10.82, 24.16], [-0.91, 1.85, 22.39], [2.22, 10.55, 20.25], [0.84, 5.03, 33.59], [-1.68, 4.19, 31.61], [0.84, 5.03, 29.67], [-1.68, 4.2, 27.77], [0.84, 5.04, 25.9], [-1.72, 4.29, 24.16], [0.52, 5.01, 22.1], [-2.23, 4.56, 20.24]], "largest_force_eV_per_A": 0.041}, "notes_on_the_results": {"warnings": ["The joined cell has rearranged, moving an atom of Er in ErMg by 1.6 Å, and another search could end elsewhere."]}, "run_times": ["structure search with the learned potential PET-MAD and D3 (172 atoms): 309 s on 16 vCPUs (AMD EPYC).", "r²SCAN+rVV10 relaxation of a slab in our DFT code, 7 runs (72 to 172 atoms): 116 to 1,279 s each on 16 vCPUs (Intel Xeon).", "r²SCAN+rVV10 single point of a slab in our DFT code, 3 runs (172 atoms): 473 to 817 s each on 60 vCPUs (Intel Xeon).", "r²SCAN+rVV10 single point of a slab in our DFT code, 4 runs (72 to 100 atoms): 112 to 493 s each on 16 vCPUs (Intel Xeon)."]}